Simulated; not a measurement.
{"formula": "C10H9BrO3", "space_group": "P2_1", "property": "Bader charges", "method": {"name": "r²SCAN+rVV10, with Bader's analysis of the density", "program": "our DFT code", "known_error": "In our tests on over 100 crystals, our DFT code's and VASP's mean charges of an element differed by 0.01 e in the median, and by about 0.3 e at most, in perchlorates, where our DFT code's match a calculation with all the electrons."}, "notes": ["Sites are numbered by element in the order of the structure's list, and are given only where an element's atoms differ by 0.05 e or more.", "A Bader charge is not an oxidation state: in a salt it's usually smaller, and in an alloy it also counts how the atoms share the space.", "Our own script averages the atoms' charges, and gives any maximum of the density on a bond between two like atoms of a non-metal or metalloid to those atoms.", "The remaining notes are on the crystal's structure and ground state.", "In a crystal of molecules, the gap in r²SCAN+rVV10 was typically 35 to 45% narrower than by G₀W₀ in our tests."], "structure": {"cell": {"a": 6.218, "b": 5.206, "c": 14.832, "beta": 93.74}, "sites": [["C", "2a", 0.0008, 0.0128, 0.4006], ["C", "2a", 0.0097, 0.5951, 0.1003], ["C", "2a", 0.1721, 0.6419, 0.2894], ["C", "2a", 0.1755, 0.4069, 0.1405], ["C", "2a", 0.2652, 0.6967, 0.3753], ["C", "2a", 0.266, 0.4594, 0.2349], ["C", "2a", 0.309, 0.5, 0.063], ["C", "2a", 0.4497, 0.5667, 0.4085], ["C", "2a", 0.4511, 0.3326, 0.269], ["C", "2a", 0.4583, 0.885, 0.6449], ["H", "2a", 0.0338, 0.6426, 0.5448], ["H", "2a", 0.0303, 0.1228, 0.3398], ["H", "2a", 0.027, 0.739, 0.2636], ["H", "2a", 0.136, 0.3832, 0.6137], ["H", "2a", 0.1202, 0.2083, 0.1319], ["H", "2a", 0.3153, 0.7846, 0.6192], ["H", "2a", 0.3344, 0.3614, 0.0101], ["H", "2a", 0.4525, 0.61, 0.0834], ["H", "2a", 0.4798, 0.1089, 0.5244], ["O", "2a", 0.1667, 0.1681, 0.8842], ["O", "2a", 0.1297, 0.6752, 0.0326], ["O", "2a", 0.188, 0.8742, 0.4319], ["Br", "2a", 0.4121, 0.5847, 0.8019]], "relaxed_in": "r²SCAN+rVV10", "starting_structure": "a measured one from the Crystallography Open Database"}, "values": {"mean_charges_e": {"C": 0.29, "H": 0.08, "O": -1.16, "Br": -0.06}, "charges_of_unlike_sites_e": {"C1": 0.44, "C2": 1.67, "C3": -0.03, "C4": 0.0, "C5": 0.52, "C6": 0.02, "C7": 0.35, "C8": -0.01, "C9": -0.1, "C10": 0.01, "H1": 0.07, "H2": 0.05, "H3": 0.08, "H4": 0.04, "H5": 0.09, "H6": 0.07, "H7": 0.1, "H8": 0.09, "H9": 0.09, "O1": -1.25, "O2": -1.07, "O3": -1.17}, "mean_basin_volumes_Å3": {"C": 9.6, "H": 6.5, "O": 16.0, "Br": 35.7}}, "ground_state": {"method": "r²SCAN+rVV10", "program": "our DFT code", "energy_above_hull_meV_per_atom": 280, "magnetic_order": "none"}, "run_times": {"this_property": ["Our DFT code, r²SCAN+rVV10 single point with Bader charges (46 atoms, 80 k-points): 37 s on 16 vCPUs (Intel Xeon)."]}}